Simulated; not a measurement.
{"formula": "BaErAgS3", "space_group": "C2/m", "property": "relaxed structure and formation energy", "method": {"name": "r²SCAN", "program": "our DFT code", "known_error": "On compounds of trivalent lanthanides with 4f in the core in our tests, it missed measured volumes by 1.5% and five formation enthalpies by 0.1 eV per atom on average. Its competing phases and elements may have used one too. Put on one zero, their energies agreed within 0.13 meV per atom in nine of ten, but about one magnetic run in fifty ended in another state."}, "notes": ["A learned potential took the relaxation's first steps, and DFT finished it. No distortion of lower symmetry was looked for, except any that an order of spins or orbitals brings, so the crystal may be unstable against one.", "The hull is built from a list of measured and predicted phases of these elements, in the same method. Most of those were relaxed by a learned potential and then loosely by DFT, which in a few left the potential's cell as it was.", "A label such as S1 counts that element's sites, in the structure's order.", "Our list of phases has no other structure of this formula, so none was compared.", "Er is calculated as trivalent, with its 4f electrons held in the core, so their moment and levels are left out. Its PAW file is pslibrary's, regenerated with an added f projector that was set by agreement with VASP.", "Holding 4f in the core leaves false steps in formation energy from one lanthanide to the next. The energy above the hull mostly cancels these steps. A frozen 4f shell overstates the lanthanides' contraction. In our r²SCAN tests against measured cells, insulators' volumes were typically 2% too large with Pr or Nd and 1 to 2% too small with Dy to Tm, against 0.5% too large with Y, La or Lu.", "r²SCAN puts Cu's and Ag's filled d levels too high, so such a compound's gap is typically 0.6 to 1.1 eV too narrow, and can close."], "values": {"formation_energy_eV_per_atom": -1.891, "energy_above_hull_meV_per_atom": 11, "band_gap_eV": 1.26, "gap_is_direct": false, "least_direct_gap_eV": 1.3, "density_g_per_cm3": 5.76, "volume_Å3_per_atom": 24.42, "magnetic_order_without_4f_moments": "none", "dimensions_of_bonding": 3, "is_polar": false, "nearest_neighbours_Å": {"Ag–S": 2.57, "Er–S": 2.73, "Ba–S": 3.07}, "neighbours": {"Ag": "5 S (4 at 2.57 to 2.68 and 1 at 3.29 Å) [distorted AgS₅ trigonal bipyramid]", "Ba": "7 S (2 at 3.07, 3 at 3.22 and 2 at 3.26 Å)", "Er": "6 S (4 at 2.73, 1 at 2.75 and 1 at 2.78 Å) [ErS₆ octahedron, angles 83 to 95°]", "S1": "2 Ag at 2.57 Å (180° apart) and 4 Ba at 3.07 Å", "S2": "4 Ag at 2.67 Å and 2 Er at 2.78 Å", "S3": "3 Er (2 at 2.73 and 1 at 2.75 Å), 2 Ba at 3.22 Å and 1 Ag at 3.29 Å", "S4": "1 Ag at 2.68 Å, 2 Er at 2.73 Å and 3 Ba (1 at 3.22 and 2 at 3.26 Å)"}, "shortest_distances_of_other_pairs_Å": {"Ag–Ag": 3.51, "Ag–Er": 3.6, "Ag–Ba": 3.86}, "lowest_mixture_of_other_formulas": [{"formula": "BaEr2S4", "space_group": "Pnma", "share_of_atoms": 0.583, "formation_energy_eV_per_atom": -2.49, "structure_is_from": "the Materials Project"}, {"formula": "BaAg2S2", "space_group": "R-3", "share_of_atoms": 0.417, "formation_energy_eV_per_atom": -1.079, "structure_is_from": "our own calculations"}], "energy_above_that_mixture_meV_per_atom": 11}, "measured": ["Measured at an unlisted temperature: a = 17.340 Å, b = 4.014 Å, c = 8.509 Å and β = 103.23° (Wu and Ibers, Journal of Solid State Chemistry, 1994; COD 1509220). The relaxed volume is 1.7% larger. In the measured cell, the relaxed fractional coordinates put every atom within 0.09 Å of its measured place.", "Measured: volume 24.02 Å³/atom (diffraction)."], "structure": {"cell": {"a": 17.442, "b": 4.03, "c": 8.553, "beta": 102.87}, "sites": [["Ag", "4i", 0.0188, 0, 0.7104], ["Ba", "4i", 0.3642, 0, 0.9296], ["Er", "4i", 0.3363, 0, 0.4198], ["S", "2a", 0, 0, 0], ["S", "2d", 0, 0.5, 0.5], ["S", "4i", 0.1748, 0, 0.3707], ["S", "4i", 0.1763, 0, 0.7997]], "relaxed_in": "r²SCAN", "before_relaxation": {"source": "a measured one from the Crystallography Open Database", "space_group": "C2/m", "cell": {"a": 17.34, "b": 4.014, "c": 8.509, "beta": 103.23}, "sites": [["Ag", "4i", 0.0138, 0, 0.7089], ["Ba", "4i", 0.364, 0, 0.9315], ["Er", "4i", 0.3362, 0, 0.4195], ["S", "2a", 0, 0, 0], ["S", "2d", 0, 0.5, 0.5], ["S", "4i", 0.1737, 0, 0.3683], ["S", "4i", 0.1764, 0, 0.8014]]}}, "notes_on_the_results": {"notes": ["Through its 5 S, Ag shares edges with 1 Ag, 4 Ba and 4 Er, and corners with 5 Ag (Ag–S–Ag 98 to 180°), 1 Ba and 1 Er. Through its 7 S, Ba shares faces with 2 Ba, edges with 4 Ag, 3 Ba and 4 Er, and corners with 1 Ag, 2 Ba and 4 Er. Through its 6 S, Er shares edges with 4 Ag, 4 Ba and 4 Er, and corners with 1 Ag, 4 Ba and 1 Er (Er–S–Er 180°).", "The formation energy is relative to fcc Ag, bcc Ba, hcp Er (taken without spin, though weak 5d moments would lower that metal by about 20 meV per atom in r²SCAN with 4f frozen) and orthorhombic S₈.", "The BaAg₂S₂ in the mixture lies 27 meV per atom below a measured form, which is in space group P-3m1 (COD 1509711).", "The relaxed crystal is itself among the listed phases, one from the Materials Project, and the Materials Project or the COD lists a sample in its space group.", "No moments survive from a start with parallel spins.", "The band gap is indirect, from Γ to the zone-boundary point k = (1, 0, 0). The least direct gap lies at the zone-boundary point k = (1, 0, 0). Here k is in the reciprocal axes of the conventional cell."]}, "run_times": {"relaxation_and_ground_state": ["Our DFT code, r²SCAN single point, 2 runs (12 atoms): 12 s (36 k-points, spin-polarised) and 37 s (162 k-points) on 4 vCPUs (Intel Xeon).", "Our DFT code, r²SCAN relaxation (12 atoms, 36 k-points, 5 steps): 19 s on 4 vCPUs (AMD EPYC).", "Our DFT code, r²SCAN single point with band energies (12 atoms, 36 k-points, bands at 86 k-points): 13 s on 16 vCPUs (AMD EPYC).", "Our DFT code, r²SCAN single point with band energies (12 atoms, 36 k-points, bands at 10 k-points): 15 s on 4 vCPUs (AMD EPYC).", "Together these used 9.0 vCPU-minutes."]}}